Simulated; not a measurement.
{"formula": "Li4CoIrO6", "space_group": "C2", "property": "relaxed structure and formation energy", "method": {"name": "r²SCAN+U (U = 2.3 eV on Co)", "program": "dft", "known_error": "On oxides and halides with a U in our tests, it missed measured formation enthalpies by 0.03 eV per atom and volumes by 1% on average. Its competing phases and elements may have used any of our builds. Put on one zero, their energies agreed within 0.13 meV per atom in nine of ten, but about one magnetic run in fifty ended in another state."}, "notes": ["A learned potential took the relaxation's first steps, and DFT finished it. No distortion of lower symmetry was looked for, except any that an order of spins or orbitals brings, so the crystal may be unstable against one.", "The values with spin–orbit coupling rest on a further run, with no atom moved and the spins started along c. All the others leave it out.", "The hull is built from a list of measured and predicted phases of these elements, in the same method. Most of those were relaxed by a learned potential and then loosely by DFT, which in a few left the potential's cell as it was.", "The energies of the metals with a U, and of O₂, F₂ and Cl₂, each have a shift that is fitted to measured formation enthalpies.", "A label such as Li1 counts that element's sites, in the structure's order.", "The formation energy is relative to bcc Li, Co's fitted energy, fcc Ir and O₂'s fitted energy.", "Our list of phases has no other structure of this formula, so none was compared.", "Its gap is called direct or indirect in the zone of the magnetic cell, which is twice as large as the crystal's primitive cell and folds its bands.", "Its two gaps alone don't show whether spin–orbit coupling has inverted the bands.", "With spin–orbit coupling a gap in r²SCAN+U is usually too narrow, unless the bands are inverted, so it needn't be nearer the real one than the gap without.", "The magnetic orders were compared without spin–orbit coupling, which is strong on Ir, and can change which is lowest.", "r²SCAN+U can choose the wrong magnetic order, or give one to a crystal that really has none."], "caution": "Some of these results are doubtful; see the notes after them.", "values": {"formation_energy_eV_per_atom": -1.697, "energy_above_hull_meV_per_atom": 24, "band_gap_eV": 0.32, "gap_is_direct": true, "least_direct_gap_eV": 0.32, "density_g_per_cm3": 6.02, "volume_Å3_per_atom": 8.61, "magnetic_order": "antiferromagnetic", "kind_of_order_is_decided_in_this_method": true, "net_moment_μB_per_formula_unit": 0.0, "formation_energy_with_spin_orbit_eV_per_atom": -1.706, "band_gap_with_spin_orbit_eV": 0.18, "dimensions_of_bonding": 3, "is_polar": true, "nearest_neighbours_Å": {"Co–O": 1.93, "Ir–O": 1.93, "Li–O": 2.0}, "neighbours": {"Li1 and Li2": "6 O at 2.04 to 2.20 Å [LiO₆ octahedron, angles 83 to 100°]", "Li3": "6 O (2 at 2.00, 2 at 2.03 and 2 at 2.29 Å) [LiO₆ octahedron, uneven bonds, angles 82 to 98°]", "Li4": "6 O (2 at 2.05, 2 at 2.07 and 2 at 2.12 Å) [LiO₆ octahedron, angles 81 to 96°]", "Co": "6 O (4 at 1.93 and 2 at 1.94 Å) [CoO₆ octahedron, angles 85 to 92°]", "Ir": "6 O (2 at 1.93, 2 at 1.98 and 2 at 2.00 Å) [IrO₆ octahedron, angles 83 to 94°]", "O1, O2 and O3": "1 Co at 1.93 to 1.94 Å, 1 Ir at 1.93 to 2.00 Å and 4 Li at 2.00 to 2.29 Å"}, "shortest_distances_of_other_pairs_Å": {"Li–Li": 2.76, "Li–Co": 2.82, "Li–Ir": 2.89, "Co–Ir": 2.9}, "lowest_mixture_of_other_formulas": [{"formula": "Li3IrO4", "space_group": "C2/m", "share_of_atoms": 0.667, "formation_energy_eV_per_atom": -1.732, "structure_is_from": "OQMD"}, {"formula": "LiCoO2", "space_group": "R-3m", "share_of_atoms": 0.333, "formation_energy_eV_per_atom": -1.699, "structure_is_from": "the Materials Project"}], "energy_above_that_mixture_meV_per_atom": 24}, "structure": {"cell": {"a": 4.979, "b": 8.768, "c": 5.003, "beta": 108.84}, "sites": [["Li", "2a", 0, 0, 0], ["Li", "2a", 0, 0.3247, 0], ["Li", "2a", 0, 0.6852, 0], ["Li", "2b", 0, 0.1742, 0.5], ["Co", "2b", 0, 0.8344, 0.5], ["Ir", "2b", 0, 0.5041, 0.5], ["O", "4c", 0.2215, 0.6734, 0.7299], ["O", "4c", 0.2504, 0.4907, 0.2757], ["O", "4c", 0.2564, 0.3425, 0.7303]], "relaxed_in": "r²SCAN+U (U = 2.3 eV on Co)", "before_relaxation": {"source": "a calculated one from the Open Quantum Materials Database", "space_group": "C2", "cell": {"a": 5.041, "b": 8.77, "c": 5.015, "beta": 109.51}, "sites": [["Li", "2a", 0, 0, 0], ["Li", "2a", 0, 0.3196, 0], ["Li", "2a", 0, 0.6655, 0], ["Li", "2b", 0, 0.1623, 0.5], ["Co", "2b", 0, 0.829, 0.5], ["Ir", "2b", 0, 0.4957, 0.5], ["O", "4c", 0.2337, 0.6588, 0.7368], ["O", "4c", 0.2422, 0.4903, 0.2644], ["O", "4c", 0.2495, 0.3361, 0.7337]]}}, "notes_on_the_results": {"notes": ["Through their 6 O, Li1 to Li3 each share edges with 8 Li, 2 Co and 2 Ir, and corners with 2 Li (Li–O–Li 171 to 173°), 2 Co and 2 Ir. Through its 6 O, Li4 shares edges with 6 Li, 3 Co and 3 Ir, and corners with 6 Li (Li–O–Li 171 to 173°). Through its 6 O, Co shares edges with 9 Li and 3 Ir, and corners with 6 Li. Through its 6 O, Ir shares edges with 9 Li and 3 Co, and corners with 6 Li.", "Occupations of the d shells' natural orbitals, out of 1 for each spin, with U = 2.3 eV on Co: Co, 1.00, 0.99 × 2, 0.35, 0.31 in both spins.", "The crystal has moments on Ir, which has no U, and in our tests on such compounds the gap in r²SCAN+U was typically a third of HSE06's."]}, "run_times": {"relaxation_and_ground_state": ["The learned potential PET-OMat, first guess at the structure, which DFT may not use (12 atoms): 9 s on 4 vCPUs (Intel Xeon).", "r²SCAN+U single point, 17 runs (12 atoms): from 13 s (5×5×5 k-mesh, light settings) to 86 s (100 k-points, spin-polarised) on 4 vCPUs (Intel Xeon), summing to 11 min.", "r²SCAN+U single point, 12 runs (spin-polarised): from 9 s (24 atoms, 75 k-points, light settings) to 2.7 min (24 atoms, 210 k-points) on 16 vCPUs, summing to 7.9 min.", "r²SCAN+U search for the lowest filling of the orbitals, 2 runs (12 atoms, 3×3×3 k-mesh, spin-polarised, light settings): 3.8 to 6.5 min each on 4 vCPUs (Intel Xeon).", "r²SCAN+U single point (12 atoms, 100 k-points, spin-polarised): 6.3 min on 4 vCPUs (Intel Xeon).", "r²SCAN+U relaxation, 2 runs (spin-polarised): 44 s (24 atoms, 100 k-points, 6 steps) and 52 s (12 atoms, 192 k-points, 12 steps) on 16 vCPUs.", "r²SCAN+U single point with band energies, 4 runs (24 atoms, spin-polarised): from 24 s (210 k-points, bands at 15 k-points) to 83 s (210 k-points, bands at 61 k-points) on 16 vCPUs, summing to 3.3 min.", "r²SCAN+U+SOC single point with band energies, 2 runs (24 atoms, 60 k-points): 1.7 min (with a search for the band edges over many further k-points) and 2.4 min (bands at 14 k-points) on 16 vCPUs.", "Together these used 6.3 vCPU-hours."]}}